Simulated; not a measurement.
{"formula": "EuCl2", "space_group": "Pnma", "property": "electronic permittivity and Born charges", "method": {"name": "HSE06 perturbation theory, with the ions held, on the structure from r²SCAN+rVV10, in its magnetic order", "program": "dft", "known_error": "In our tests of HSE06 on 15 magnetic insulators, beside four in which it gave no value or didn't finish, the electronic permittivity was typically 6% from the measured one, and no crystal's mean error was much over 10%, except in two compounds of Eu, whose values were 20 and 51% too high."}, "notes": ["The indices and the reflectance, at normal incidence, hold well below the gap and above the vibrations, and the polarisability is by Clausius and Mossotti's relation. A single permittivity is a mean over directions, and the single index and the reflectance follow from the mean electronic permittivity. The principal indices are listed lowest first, and the birefringence is their spread.", "Tensors have x along a and y in the plane of a and b, and a Born tensor is that of the atom at its site's listed position, with a row for each direction of the field. An element's sites are numbered in the structure's order.", "The structure's stability wasn't tested in HSE06.", "The remaining notes are on the crystal's structure and ground state.", "r²SCAN can make the volume of a compound of divalent Eu 5% too small.", "Going by its formulas, the lowest mixture of competing phases holds more trivalent Eu than the crystal does. r²SCAN binds that ion too weakly, and so puts the crystal too low against that mixture, by up to about 30 meV per atom.", "r²SCAN puts europium's filled 4f states too high, so the real gap may be much wider than r²SCAN's.", "r²SCAN+rVV10 can choose the wrong magnetic order, or give one to a crystal that really has none."], "caution": "Some of these results are doubtful; see the notes after them.", "structure": {"cell": {"a": 7.447, "b": 4.435, "c": 8.902}, "sites": [["Eu", "4c", 0.2496, 0.25, 0.118], ["Cl", "4c", 0.0248, 0.25, 0.8334], ["Cl", "4c", 0.1435, 0.25, 0.4291]], "relaxed_in": "r²SCAN+rVV10", "starting_structure": "a calculated one from the Materials Project"}, "values": {"electronic_permittivity": 3.44, "refractive_index": 1.85, "principal_refractive_indices": [1.851, 1.854, 1.86], "birefringence": 0.01, "reflectance_below_the_gap": 0.09, "electronic_polarisability_Å3_per_formula_unit": 7.87, "electronic_permittivity_tensor": [[3.42, 0, 0], [0, 3.44, 0], [0, 0, 3.46]], "born_charges_e": [{"site": "Eu", "mean": 2.6, "tensor": [[2.57, 0, -0.04], [0, 2.59, 0], [-0.09, 0, 2.65]]}, {"site": "Cl1", "mean": -1.33, "tensor": [[-1.35, 0, 0.03], [0, -1.42, 0], [0.07, 0, -1.23]]}, {"site": "Cl2", "mean": -1.27, "tensor": [[-1.21, 0, -0.09], [0, -1.18, 0], [-0.11, 0, -1.42]]}]}, "ground_state": {"method": "r²SCAN+rVV10", "program": "dft", "energy_above_hull_meV_per_atom": 0, "magnetic_order": "ferromagnetic"}, "notes_on_the_results": {"notes": ["Where the gap without exact exchange is narrow or closed, as it is here, HSE06's electronic permittivity can be far off."]}, "run_times": {"this_property": ["HSE06 single point (12 atoms, 45 k-points, spin-polarised): 38 s on 16 vCPUs (AMD EPYC).", "HSE06 DFPT permittivity and Born charges with their ground state (12 atoms, 45 k-points, further k-points of its own for the field's response, spin-polarised): 5.2 min on 32 vCPUs (AMD EPYC).", "Together these used 2.9 vCPU-hours."]}}